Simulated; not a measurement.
{"formula": "CaTiS3", "space_group": "Pnma", "property": "Seebeck coefficient against doping and temperature", "of": {"carriers": "electrons"}, "method": {"name": "Boltzmann equation at a constant relaxation time, on HSE06's bands with spin–orbit coupling, as our own script fitted them to its levels and r²SCAN's", "program": "The DFT code and BoltzTraP2 26.3.1", "known_error": "In our tests on 16 doped crystals with gaps under 1 eV in r²SCAN, it missed 66 measured coefficients by 20 μV/K in the median, and nine in ten by under 70. Our checks add no k-points between the lines that a note describes, so a value can occasionally be off by several times what they show, above all where many bands cross near an edge, as in a supercell."}, "notes": ["Each mass is that of one parabolic band with as many electrons and the same conductivity or Seebeck coefficient. Those are of the electrons alone, and count the undoped crystal's own among them.", "The values without an axis are for grains of all orientations side by side.", "While one sign of carrier conducts, the coefficient depends on how the relaxation time changes with energy, and not on its length. The second set of values has scattering in proportion to the density of states, which in doped crystals missed measurements by more, nearly always falling short, and sometimes had the wrong sign.", "The highest power factor is sought among the dopings of 10¹⁷ to 10²¹ per cm³ that give the coefficient the carriers' own sign, and leave the Fermi level within 0.5 eV of the gap.", "Doping only moves the Fermi level in the static crystal's bands, which is crude at 10²¹ per cm³. Phonon drag and polarons are left out, and whether the crystal can be so doped or so heated isn't calculated."], "caution": "Some of these results are doubtful; see the notes after them.", "structure": {"cell": {"a": 6.78, "b": 9.247, "c": 6.36}, "sites": [["Ca", "4c", 0.0926, 0.25, 0.4681], ["Ti", "4a", 0, 0, 0], ["S", "4c", 0.4818, 0.25, 0.6086], ["S", "8d", 0.192, 0.5535, 0.6859]], "relaxed_in": "r²SCAN", "starting_structure": "a calculated one from the Alexandria database"}, "values": {"net_doping_per_cm3": [1e+18, 1e+19, 1e+20, 1e+21], "seebeck_coefficient_microvolt_per_K": {"300 K": [-583, -385, -192, -51], "600 K": [-660, -462, -266, -92], "900 K": [-630, -506, -310, -125]}, "seebeck_coefficient_with_scattering_by_density_of_states_microvolt_per_K": {"300 K": [-532, -338, -160, -30], "600 K": [-619, -422, -227, -62], "900 K": [-372, -462, -270, -89]}, "seebeck_coefficient_by_axis_microvolt_per_K": {"a": {"300 K": [-588, -390, -199, -60], "600 K": [-672, -474, -279, -103], "900 K": [-654, -519, -323, -135]}, "b": {"300 K": [-577, -379, -185, -39], "600 K": [-646, -448, -252, -79], "900 K": [-614, -490, -294, -112]}, "c": {"300 K": [-586, -388, -196, -55], "600 K": [-666, -468, -272, -97], "900 K": [-622, -512, -316, -130]}}, "conductivity_over_relaxation_time_1e18_per_ohm_m_s": {"300 K": [0.064, 0.64, 6.3, 52], "600 K": [0.058, 0.58, 5.7, 49], "900 K": [0.058, 0.53, 5.2, 46]}, "conductivity_over_relaxation_time_by_axis_1e18_per_ohm_m_s": {"a": {"300 K": [0.056, 0.56, 5.5, 55], "600 K": [0.055, 0.55, 5.4, 53], "900 K": [0.058, 0.53, 5.2, 50]}, "b": {"300 K": [0.089, 0.89, 8.7, 59], "600 K": [0.075, 0.75, 7.3, 55], "900 K": [0.07, 0.63, 6.2, 49]}, "c": {"300 K": [0.048, 0.48, 4.7, 43], "600 K": [0.045, 0.45, 4.5, 41], "900 K": [0.047, 0.42, 4.2, 38]}}, "undoped_seebeck_coefficient_microvolt_per_K": {"600 K": -58, "900 K": -94}, "undoped_seebeck_coefficient_with_scattering_by_density_of_states_microvolt_per_K": {"600 K": 662, "900 K": 369}, "undoped_seebeck_coefficient_by_axis_microvolt_per_K": {"a": {"600 K": -173, "900 K": -170}, "b": {"600 K": -35, "900 K": -85}, "c": {"600 K": 22, "900 K": -25}}, "undoped_conductivity_over_relaxation_time_1e18_per_ohm_m_s": {"600 K": 0.0005, "900 K": 0.024}, "undoped_conductivity_over_relaxation_time_by_axis_1e18_per_ohm_m_s": {"a": {"600 K": 0.00042, "900 K": 0.022}, "b": {"600 K": 0.00066, "900 K": 0.03}, "c": {"600 K": 0.00042, "900 K": 0.021}}, "undoped_carriers_of_each_sign_per_cm3": {"600 K": 4200000000000000.0, "900 K": 2.4e+17}, "fermi_level_above_the_conduction_band_bottom_eV": {"300 K": [-0.1, -0.04, 0.03, 0.18], "600 K": [-0.27, -0.15, -0.02, 0.17], "900 K": [-0.45, -0.27, -0.09, 0.15]}, "conductivity_mass_in_electron_masses": {"300 K": [0.44, 0.44, 0.45, 0.54], "600 K": [0.48, 0.48, 0.49, 0.57], "900 K": [0.54, 0.54, 0.54, 0.62]}, "seebeck_mass_in_electron_masses": {"300 K": [2.0, 2.0, 1.9, 1.7], "600 K": [1.8, 1.8, 1.8, 1.6], "900 K": [1.7, 1.7, 1.7, 1.6]}, "highest_power_factor_over_relaxation_time_1e10_W_per_m_K2_s": {"300 K": 24, "600 K": 52, "900 K": 77}, "doping_at_that_power_factor_per_cm3": {"300 K": 1e+20, "600 K": 4e+20, "900 K": 6e+20}, "seebeck_coefficient_at_that_power_factor_microvolt_per_K": {"300 K": -162, "600 K": -161, "900 K": -168}, "gap_of_these_bands_eV": 1.0}, "ground_state": {"method": "r²SCAN", "program": "dft", "energy_above_hull_meV_per_atom": 66, "magnetic_order": "none"}, "notes_on_the_results": {"notes": ["The bands are r²SCAN's, corrected by a fit to HSE06's own levels at 36 k-points. Near the edges the fit misses a point that is left out of it by about 5 meV, on average.", "The bands have a gap of 1.00 eV, against a gap of 0.52 eV in r²SCAN with spin–orbit coupling. HSE06 was made self-consistent on a thin k-mesh, which can widen a narrow gap by about 0.05 eV.", "Within 0.3 eV of their bottom, the conduction bands have minima at Γ (one valley), at the zone-boundary point k = (0.5, 0, 0.5) (one valley, shared by 2 bands, 0.01 eV higher), at Γ (one valley, 0.03 eV higher), at Γ (one valley, 0.13 eV higher) and further off at other points. Here k is in the reciprocal axes of the conventional cell. Valleys with a barrier of under 15 meV between them count as one. Where two bands cross, the interpolation can make the crossing look like a valley.", "The sums count the calculated bands' states within 1.2 eV of the band edges, with BoltzTraP2's limit on the Fermi function's argument (fd._FD_XMAX) set to 60. For the second set, our script finds the mean squared velocity at each energy in bins of 0.005 meV, on up to eight randomly shifted k-meshes.", "BoltzTraP2 interpolated the bands from 912 k-points that symmetry leaves distinct, and misses further points near the edges by about 1 meV. The crystal's lattice planes lie up to 9.2 Å apart, so each k-point near a band edge was put on a line of 12 across the zone, at right angles to those planes. As a check, the sums were repeated with lines of half as many, and with a Fourier series that is smoother from one line to the next, each time with other random shifts. That changes the given tables of Seebeck coefficients and conductivities by 5% or less, with a coefficient's size taken as at least 86 μV/K and at most 500.", "The undoped crystal's own electrons and holes change the coefficient by 10 μV/K or more up to 10¹⁸ per cm³ at 900 K, and the second set's often at heavier doping and lower temperature too. Those values hang on the gap, and on giving electrons and holes the same relaxation time.", "The undoped values hang on the gap, and the coefficient above all on the assumption that electrons and holes have the same relaxation time. At 600 and 900 K the two sets disagree even in its sign, so the bands alone don't settle it. At 600 K they hold only for a perfect crystal, since a real one's defects can outnumber so few carriers. At 300 K so few carriers cross the gap that they aren't given.", "The remaining notes are on the crystal's structure and ground state.", "At its size, the gap in r²SCAN is typically 20 to 40% too narrow, by our tests, and can be under half the real one."]}, "run_times": {"this_property": ["r²SCAN+SOC single point with band energies, 10 runs (20 atoms, 72 k-points): from 15 s (bands at 15 k-points) to 2.9 min (bands at 47 k-points) on 16 vCPUs, summing to 11 min.", "Gaussian-process model of a hybrid's correction to the bands, 3 runs: 3 s each on 4 vCPUs (Intel Xeon), summing to 9 s.", "HSE06+SOC single point with band energies, 3 runs (20 atoms, 12 k-points, light settings): from 74 s to 3.3 min (both of those: bands at 9 k-points) on 32 vCPUs, summing to 7.4 min.", "r²SCAN+SOC single point with band energies, 7 runs (20 atoms, 72 k-points): from 59 s (bands at 89 k-points) to 2.5 min (bands at 90 k-points) on 16 vCPUs (Intel Xeon), summing to 11 min.", "BoltzTraP2, band interpolation and Boltzmann transport, 3 runs (20 atoms, 20 bands): from 24 s to 42 s (both of those: 912 irreducible k-points) on 4 vCPUs (AMD EPYC), summing to 1.7 min.", "BoltzTraP2, band interpolation and search for valleys (20 atoms, 20 bands, 291 irreducible k-points): 9 s on 4 vCPUs (AMD EPYC).", "Together these used 10 vCPU-hours."]}}